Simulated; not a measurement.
{"formula": "Hf3TiFe4", "space_group": "P4/mmm", "property": "orbital make-up of the electronic states", "method": {"name": "r²SCAN, with Löwdin's projections of the states", "program": "our DFT code", "known_error": "In our tests on 61 crystals, our DFT code and VASP agreed within 0.05 eV on a centre and 1 point on a share nine times in ten, but another choice of orbitals often changes a share by 10 to 60% of itself, and typically moves a centre by 0.1 eV, or by 0.3 for an early metal's d and 0.7 for a metal's p."}, "notes": ["Our DFT code projects the states on free atoms' orbitals, made orthogonal by Löwdin's method, and our own script averages over energy, so counts and shares are approximate.", "A shell's centre is the mean energy of the middle 80% of its filled states, over all its element's atoms, and its marks are the means around their 10% and 90% points. Its count includes its share of the bonds, so a formally empty shell has one too.", "Energies are from the Fermi level, and states are counted down to −12 eV, or −17 for Hf 5d and Ti 3d. A shell may have gaps between its marks, so its centre is a mean and needn't be a level. Weight in a distant band can pull a mark far out, and the centre too.", "Densities of states are of both spins, and are converged to about 5%, except beside narrow peaks and in dips. Those at the Fermi level are averaged over about 0.1 eV, so beside a steep edge they take in its tail.", "The rest of the states lies in shells that aren't named, such as most elements' outer s, or in no orbital, as between the atoms. Most metals' empty p shells aren't projected on, so their neighbours' counts and shares take in part of that weight.", "These states are calculated without spin–orbit coupling, which would split Hf 5d.", "The remaining notes are on the crystal's structure and ground state.", "r²SCAN puts the magnetic metals Cr, Fe and Co too low in energy beside many of their compounds, so one that has been made can seem unstable, most of all where that element is among its competing phases.", "r²SCAN can give a metal moments that are too large, or that the real one lacks, and can choose the wrong order."], "values": {"filled_shells": {"Hf 5d": {"electrons_per_atom": 3.2, "centre_eV": -2.53, "lower_mark_eV": -4.2, "upper_mark_eV": -1.1}, "Ti 3d": {"electrons_per_atom": 2.9, "centre_eV": -1.93, "lower_mark_eV": -3.5, "upper_mark_eV": -0.8}, "Fe 3d": {"electrons_per_atom": 7.0, "centre_eV": -1.71, "lower_mark_eV": -3.1, "upper_mark_eV": -0.8}}, "states_at_the_fermi_level_per_eV_per_atom": 0.23, "mean_states_per_eV_per_atom_in_ranges_from_the_fermi_level": {"−1.5 to 0 eV": 1.42, "−0.3 to 0 eV": 0.27, "0 to 0.3 eV": 0.28, "0 to 1.5 eV": 0.81}, "shares_at_the_fermi_level_percent": {"Fe 3d": 42, "Hf 5d": 24, "Ti 3d": 12, "the rest": 21}, "states_at_the_fermi_level_per_eV_per_atom_of_its_element": {"Hf 5d": 0.14, "Ti 3d": 0.22, "Fe 3d": 0.19}}, "structure": {"cell": {"a": 3.095, "c": 12.302}, "sites": [["Hf", "1a", 0, 0, 0], ["Hf", "2g", 0, 0, 0.2557], ["Ti", "1b", 0, 0, 0.5], ["Fe", "2h", 0.5, 0.5, 0.127], ["Fe", "2h", 0.5, 0.5, 0.3831]], "relaxed_in": "r²SCAN", "starting_structure": "a calculated one from the Alexandria database"}, "ground_state": {"method": "r²SCAN", "program": "our DFT code", "energy_above_hull_meV_per_atom": 72, "magnetic_order": "antiferromagnetic"}, "notes_on_the_results": {"notes": ["Within 1.5 eV of the Fermi level the density of states, per eV and atom and averaged over about 0.1 eV, is highest (2.94) at −1.30 eV. It stays above half of that from −2.28 to −0.88 eV, which reaches beyond those 1.5 eV. Within 1.5 eV of the Fermi level it is lowest (0.23) at the Fermi level."]}, "run_times": {"this_property": ["Our DFT code, r²SCAN single point with density of states (8 atoms, 363 k-points, 2,646-point k-mesh for the density of states, spin-polarised): 81 s on 16 vCPUs (AMD EPYC)."]}}